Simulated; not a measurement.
{"formula": "NaBaAs", "space_group": "P-62m", "property": "refractive index and optical absorption", "method": {"name": "r²SCAN+rVV10 by independent particles, moved to HSE06's gap, without excitons, local fields, phonons or spin–orbit coupling", "program": "dft", "known_error": "In our tests on 54 crystals with direct gaps over 1.2 eV, it missed the refractive index measured below the gap by 3% on average, while Abbe numbers were about a quarter too high, and absorption near the edge was often only half the measured."}, "notes": ["The onsets share the error of HSE06's gap. In our tests on 150 semiconductors to which it gave 1 to 4 eV, HSE06 missed the measured gap by 0.3 eV on average, and was up to about 1 eV too narrow in ionic ones.", "The remaining notes are on the crystal's structure and ground state.", "The gap in r²SCAN+rVV10 is typically 20 to 30% too narrow, by our tests."], "caution": "Some of these results are doubtful; see the notes after them.", "values": {"refractive_index_at_long_wavelengths": 2.8, "electronic_permittivity": 7.84, "refractive_index_at_589_nm": 3.44, "refractive_index_at_589_nm_by_polarisation": {"across c": 3.54, "along c": 3.24}, "birefringence_at_long_wavelengths": 0.003, "birefringence_at_589_nm": 0.295, "abbe_number": null, "onset_of_direct_absorption_at_1_per_μm_eV": 1.62, "onset_above_band_gap_eV": 0.23, "onset_of_direct_absorption_at_10_per_μm_eV": 2.2, "direct_absorption_at_589_nm_per_μm": 7.9, "efficiency_of_an_ideal_solar_cell_0.5_μm_thick_by_direct_absorption_percent": 26.6}, "structure": {"cell": {"a": 8.062, "c": 4.769}, "sites": [["Na", "3f", 0.2414, 0, 0], ["Ba", "3g", 0.585, 0, 0.5], ["As", "1b", 0, 0, 0.5], ["As", "2c", "1/3", "2/3", 0]], "relaxed_in": "r²SCAN+rVV10", "starting_structure": "a calculated one, made by putting other elements into a structure from the Materials Project or the Crystallography Open Database and relaxing it with the learned potential PET-OMat"}, "ground_state": {"method": "r²SCAN+rVV10", "program": "dft", "energy_above_hull_meV_per_atom": 0, "magnetic_order": "none"}, "notes_on_the_results": {"notes": ["Every transition is moved up by 0.23 eV, which makes the least direct gap 1.39 eV, as in HSE06. That is also its band gap.", "The transition across r²SCAN+rVV10's least direct gap, at Γ, is weak: its Kane energy 2|p|²/m is 0.30 eV, as a mean over polarisations (0.00 across c and 0.90 along c). The first transition at that point whose mean Kane energy is 1 eV or more lies 0.27 eV higher.", "Some polarisation reaches 1 per μm at 1.48 eV, and at 1.80 eV all of them do, a spread of 0.31 eV. By axis, it is first reached at 1.80 eV across c and 1.48 eV along c.", "Up to 8 eV, the mean ε₂, smoothed by 0.1 eV, has a peak of 14 at 3.4 eV.", "Light of 589 nm lies above the direct gap, so the index there is the real part of a complex one, which we haven't tested and which can change fast with the wavelength. The mean index rises by 0.1915 from 656 to 486 nm, for an Abbe number of 12.8, which doesn't count, since the crystal absorbs at or near those wavelengths.", "Sunlight (AM1.5G) offers 33.3 mA/cm² above the band gap of 1.39 eV, of which a film 500 nm thick on a mirror, with no reflection at its front, absorbs 26.5. With only the radiative loss of a perfect absorber with that gap, a film's efficiency would be 26.6%."]}, "run_times": {"this_property": ["HSE06 single point with band energies (9 atoms, 96 k-points, bands at 2 k-points): 59 s on 16 vCPUs (Intel Xeon).", "r²SCAN+rVV10 single point with independent-particle optics (9 atoms, 96 k-points, 114 bands, k·p interpolation between the k-points): 67 s on 4 vCPUs (Intel Xeon).", "r²SCAN+rVV10 single point with independent-particle optics (9 atoms, 96 k-points, 1 k-point for the optics, 30 empty bands): 39 s on 4 vCPUs (Intel Xeon).", "Together these used 23 vCPU-minutes."]}}